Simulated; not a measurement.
{"formula": "CaZn2Ga3", "space_group": "Immm", "property": "Bader charges", "method": {"name": "r²SCAN, with Bader's analysis of the density", "program": "our DFT code", "known_error": "In our tests on over 100 crystals, our DFT code's and VASP's mean charges of an element differed by 0.01 e in the median, and by about 0.3 e at most, in perchlorates, where our DFT code's match a calculation with all the electrons."}, "notes": ["Sites are numbered by element in the order of the structure's list, and are given only where an element's atoms differ by 0.05 e or more.", "A Bader charge is not an oxidation state: in a salt it's usually smaller, and in an alloy it also counts how the atoms share the space.", "Our own script averages the atoms' charges, and gives any maximum of the density on a bond between two like atoms of a non-metal or metalloid to those atoms.", "Electrons between the atoms, as in an electride, count as an atom's unless the density has a maximum there."], "structure": {"cell": {"a": 4.371, "b": 7.476, "c": 13.703}, "sites": [["Ca", "4i", 0, 0, 0.3663], ["Zn", "4g", 0, 0.3361, 0], ["Zn", "4j", 0.5, 0, 0.1911], ["Ga", "4h", 0, 0.3372, 0.5], ["Ga", "8l", 0, 0.1967, 0.1687]], "relaxed_in": "r²SCAN", "starting_structure": "a calculated one from the Alexandria database"}, "values": {"mean_charges_e": {"Ca": 1.34, "Zn": -0.29, "Ga": -0.25}, "charges_of_unlike_sites_e": {"Zn1": -0.43, "Zn2": -0.15, "Ga1": -0.2, "Ga2": -0.28}, "mean_basin_volumes_Å3": {"Ca": 13.6, "Zn": 18.0, "Ga": 20.8}}, "ground_state": {"method": "r²SCAN", "program": "our DFT code", "energy_above_hull_meV_per_atom": 128, "magnetic_order": "none"}, "run_times": {"this_property": ["Our DFT code, r²SCAN single point with Bader charges (12 atoms, 432 k-points): 9 s on 16 vCPUs (AMD EPYC)."]}}